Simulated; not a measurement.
{"formula": "SrPd2SiP", "space_group": "I4mm", "property": "electric field gradients and quadrupole couplings", "method": {"name": "r²SCAN", "program": "dft", "known_error": "In our tests on 74 crystals, 83 quadrupole couplings of various elements lay typically 10% from the measured ones, and within 25% four times in five, though small ones can be far off."}, "notes": ["The gradients are for atoms at rest. Vzz is the tensor's principal value of largest size. A coupling is the size of eQVzz/h, for the isotope's tabulated quadrupole moment Q (Stone, IAEA, INDC(NDS)-0833, 2021)."], "caution": "Some of these results are doubtful; see the notes after them.", "values": {"sites": {"Sr": {"Vzz_1e21_V_per_m2": -0.54, "asymmetry": 0.0, "Vzz_axis": "along c", "isotope": "87Sr", "quadrupole_coupling_size_MHz": 3.97, "highest_NQR_line_MHz": 0.661}, "Pd": {"Vzz_1e21_V_per_m2": null}, "Si": {"Vzz_1e21_V_per_m2": 1.01, "asymmetry": 0.0}, "P": {"Vzz_1e21_V_per_m2": 3.97, "asymmetry": 0.0}}}, "structure": {"cell": {"a": 4.253, "c": 9.927}, "sites": [["Sr", "2a", 0, 0, 0], ["Pd", "4b", 0, 0.5, 0.2487], ["Si", "2a", 0, 0, 0.3752], ["P", "2a", 0, 0, 0.6081]], "relaxed_in": "r²SCAN", "starting_structure": "a calculated one from the Open Quantum Materials Database"}, "ground_state": {"method": "r²SCAN", "program": "dft", "energy_above_hull_meV_per_atom": 63, "magnetic_order": "none"}, "notes_on_the_results": {"notes": ["In 10²¹ V/m², Vzz comes out as −3.49 (asymmetry 0.22) at Pd. That isn't given as a value, since it's what is left of large parts that cancel, on which our codes have disagreed.", "At Si and P, a coarser mesh of k-points may change the gradient by up to a quarter, or by 0.04 × 10²¹ V/m² where it is small."]}, "run_times": {"this_property": ["r²SCAN single point with electric field gradients, 2 runs (5 atoms): 17 s (2,025 k-points) and 26 s (4,500 k-points) on 4 vCPUs (AMD EPYC)."]}}